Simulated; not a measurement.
{"formula": "KPb2NpBr8", "space_group": "P2/m", "property": "band gap", "method": {"name": "HSE06, without phonons or spin–orbit coupling", "program": "dft", "known_error": "We have no test on such magnets, and in our tests on four magnetic dioxides of actinides HSE06 missed the measured gap by 0.3 eV on average."}, "notes": ["The least direct gap is taken within one spin.", "Spin–orbit coupling, which is left out, splits a partly filled f shell, and may change this gap markedly.", "Coordinates of k are in the reciprocal axes of the conventional cell.", "The remaining notes are on the crystal's structure and ground state.", "A partly filled 5f shell has several states in r²SCAN, and a calculation can end in one that is up to 0.1 eV per atom above the lowest, with another gap and another ranking of the magnetic orders.", "The ground state's moments on neptunium are the spins alone, without the orbital moments that spin–orbit coupling brings. The real moments on neptunium, and their order, may be quite different, or they may vanish.", "r²SCAN puts the filled 5f levels of neptunium too high and the empty ones too low, so the real gap may be much wider than r²SCAN's, as it was by 1.5 to 2 eV in our tests of three dioxides.", "r²SCAN+rVV10 can choose the wrong magnetic order, or give one to a crystal that really has none."], "caution": "Some of these results are doubtful; see the notes after them.", "structure": {"cell": {"a": 6.882, "b": 9.072, "c": 7.048, "beta": 90.62}, "sites": [["K", "1a", 0, 0, 0], ["Pb", "2l", 0.5, 0.246, 0.5], ["Np", "1b", 0, 0.5, 0], ["Br", "2m", 0.2553, 0, 0.6269], ["Br", "2n", 0.2344, 0.5, 0.6576], ["Br", "4o", 0.2573, 0.2732, 0.1413]], "relaxed_in": "r²SCAN+rVV10", "starting_structure": "a calculated one from the Alexandria database"}, "values": {"band_gap_eV": 3.11, "gap_type": "indirect", "valence_top_at": "zone-boundary point k = (0.5, 0.5, 0)", "conduction_bottom_at": "zone-boundary point k = (0.5, 0, 0)", "least_direct_gap_eV": 3.14, "least_direct_gap_at": "zone-boundary point k = (0.5, 0, 0)", "band_gap_with_spin_orbit_eV": null}, "ground_state": {"method": "r²SCAN+rVV10", "program": "dft", "energy_above_hull_meV_per_atom": 73, "band_gap_eV": 1.85, "band_gap_with_spin_orbit_eV": 1.17, "magnetic_order": "ferromagnetic", "kind_of_order_is_decided_in_this_method": false}, "notes_on_the_results": {"notes": ["Both edges belong to the majority spin.", "HSE06's state is the lower of two that were found with the d or f orbitals filled differently, by 3 meV per atom.", "HSE06 with spin–orbit coupling isn't set up here for magnets. The change that the coupling makes in r²SCAN+rVV10 would leave a gap of 2.43 eV, but what it does to this partly filled shell there needn't hold in HSE06.", "The remaining notes are on the crystal's structure and ground state.", "The magnetic order is undecided, since the lowest states are too close to rank with confidence."]}, "run_times": {"this_property": ["HSE06 single point with band energies (12 atoms, 3×3×3 k-mesh, bands at 9 k-points, spin-polarised): 22 min on 16 vCPUs (Intel Xeon).", "HSE06 single point with band energies (12 atoms, 3×3×3 k-mesh, bands at 9 k-points, spin-polarised): 6.2 min on 32 vCPUs (Intel Xeon).", "PBEsol+U single point, 3 runs (12 atoms, 8 k-points, spin-polarised): 20 s to 1.8 min each on 4 vCPUs (Intel Xeon), summing to 3.5 min.", "PBEsol+U search for the lowest filling of the orbitals (12 atoms, 8 k-points, spin-polarised, light settings): 3.1 min on 4 vCPUs (Intel Xeon).", "Together these used 9.6 vCPU-hours."]}}